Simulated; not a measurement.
{"formula": "V4WRu", "space_group": "Cmmm", "property": "orbital make-up of the electronic states", "method": {"name": "r²SCAN, with Löwdin's projections of the states", "program": "our DFT code", "known_error": "In our tests on 61 crystals, our DFT code and VASP agreed within 0.05 eV on a centre and 1 point on a share nine times in ten, but another choice of orbitals often changes a share by 10 to 60% of itself, and typically moves a centre by 0.1 eV, or by 0.3 for an early metal's d and 0.7 for a metal's p."}, "notes": ["Our DFT code projects the states on free atoms' orbitals, made orthogonal by Löwdin's method, and our own script averages over energy, so counts and shares are approximate.", "A shell's centre is the mean energy of the middle 80% of its filled states, over all its element's atoms, and its marks are the means around their 10% and 90% points. Its count includes its share of the bonds, so a formally empty shell has one too.", "Energies are from the Fermi level, and states are counted down to −12 eV, or −17 for V 3d and W 5d. A shell may have gaps between its marks, so its centre is a mean and needn't be a level. Weight in a distant band can pull a mark far out, and the centre too.", "Densities of states are of both spins, and are converged to about 5%, except beside narrow peaks and in dips. Those at the Fermi level are averaged over about 0.1 eV, so beside a steep edge they take in its tail.", "The rest of the states lies in shells that aren't named, such as most elements' outer s, or in no orbital, as between the atoms. Most metals' empty p shells aren't projected on, so their neighbours' counts and shares take in part of that weight.", "These states are calculated without spin–orbit coupling, which would split W 5d."], "values": {"filled_shells": {"V 3d": {"electrons_per_atom": 3.9, "centre_eV": -1.75, "lower_mark_eV": -3.8, "upper_mark_eV": -0.5}, "W 5d": {"electrons_per_atom": 5.2, "centre_eV": -2.32, "lower_mark_eV": -4.3, "upper_mark_eV": -0.7}, "Ru 4d": {"electrons_per_atom": 7.3, "centre_eV": -3.15, "lower_mark_eV": -4.4, "upper_mark_eV": -1.3}}, "states_at_the_fermi_level_per_eV_per_atom": 0.46, "mean_states_per_eV_per_atom_in_ranges_from_the_fermi_level": {"−1.5 to 0 eV": 1.32, "−0.3 to 0 eV": 0.59, "0 to 0.3 eV": 0.42, "0 to 1.5 eV": 0.9}, "shares_at_the_fermi_level_percent": {"V 3d": 65, "W 5d": 7, "Ru 4d": 7, "the rest": 21}, "states_at_the_fermi_level_per_eV_per_atom_of_its_element": {"V 3d": 0.45, "W 5d": 0.21, "Ru 4d": 0.18}}, "structure": {"cell": {"a": 4.244, "b": 9.045, "c": 4.247}, "sites": [["V", "4i", 0, 0.332, 0], ["V", "4j", 0, 0.1666, 0.5], ["W", "2a", 0, 0, 0], ["Ru", "2c", 0.5, 0, 0.5]], "relaxed_in": "r²SCAN", "starting_structure": "a calculated one from the Alexandria database"}, "ground_state": {"method": "r²SCAN", "program": "our DFT code", "energy_above_hull_meV_per_atom": 9, "magnetic_order": "none"}, "notes_on_the_results": {"notes": ["Within 1.5 eV of the Fermi level the density of states, per eV and atom and averaged over about 0.1 eV, is highest (1.92) at −0.80 eV. It stays above half of that from −2.18 to −0.43 eV, which reaches beyond those 1.5 eV. Within 1.5 eV of the Fermi level it is lowest (0.41) at +0.15 eV."]}, "run_times": {"this_property": ["Our DFT code, r²SCAN single point with density of states (6 atoms, 9×9×9 k-mesh, 4,624-point k-mesh for the density of states): 18 s on 16 vCPUs (Intel Xeon)."]}}